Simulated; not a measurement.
{"formula": "Ca2InSbO6", "space_group": "P2_1/c", "property": "relaxed structure and formation energy", "method": {"name": "r²SCAN", "program": "dft", "known_error": "On oxides and halides in our tests, it missed measured formation enthalpies by 0.07 eV per atom and volumes by 1% on average. Its competing phases and elements may have used any of our builds. Put on one zero, their energies agreed within 0.13 meV per atom in nine of ten, but about one magnetic run in fifty ended in another state."}, "notes": ["A learned potential took the relaxation's first steps, and DFT finished it. No distortion of lower symmetry was looked for, except any that an order of spins or orbitals brings, so the crystal may be unstable against one.", "The values with spin–orbit coupling rest on a further run, with no atom moved. All the others leave it out.", "The hull is built from a list of measured and predicted phases of these elements, in the same method. Most of those were relaxed by a learned potential and then loosely by DFT, which in a few left the potential's cell as it was.", "A label such as O1 counts that element's sites, in the structure's order.", "The gap in r²SCAN is typically 20 to 30% too narrow, by our tests."], "structure": {"cell": {"a": 5.521, "b": 5.712, "c": 9.638, "beta": 124.82}, "sites": [["Ca", "4e", 0.2336, 0.0548, 0.7485], ["In", "2a", 0, 0, 0], ["Sb", "2d", 0.5, 0, 0.5], ["O", "4e", 0.1559, 0.1899, 0.4479], ["O", "4e", 0.2557, 0.7121, 0.4407], ["O", "4e", 0.3677, 0.0422, 0.2613]], "relaxed_in": "r²SCAN", "before_relaxation": {"source": "a calculated one from the Open Quantum Materials Database", "space_group": "P2_1/c", "cell": {"a": 5.517, "b": 5.723, "c": 9.636, "beta": 124.78}, "sites": [["Ca", "4e", 0.2329, 0.057, 0.7489], ["In", "2a", 0, 0, 0], ["Sb", "2d", 0.5, 0, 0.5], ["O", "4e", 0.15, 0.1891, 0.4445], ["O", "4e", 0.2554, 0.7104, 0.4386], ["O", "4e", 0.3731, 0.0446, 0.2609]]}}, "values": {"formation_energy_eV_per_atom": -2.44, "energy_above_hull_meV_per_atom": 0, "cohesive_energy_eV_per_atom": 5.06, "band_gap_eV": 3.16, "gap_is_direct": false, "least_direct_gap_eV": 3.27, "density_g_per_cm3": 5.49, "volume_Å3_per_atom": 12.48, "magnetic_order": "none", "formation_energy_with_spin_orbit_eV_per_atom": -2.435, "band_gap_with_spin_orbit_eV": 3.16, "least_direct_gap_with_spin_orbit_eV": 3.27, "dimensions_of_bonding": 3, "is_polar": false, "nearest_neighbours_Å": {"Sb–O": 1.99, "In–O": 2.15, "Ca–O": 2.32}, "neighbours": {"Ca": "8 O at 2.32 to 2.84 Å [1 more O at 3.31 Å]", "In": "6 O (2 at 2.15, 2 at 2.16 and 2 at 2.17 Å) [InO₆ octahedron, angles 87 to 93°]", "Sb": "6 O at 1.99 Å [SbO₆ octahedron]", "O1": "1 Sb at 1.99 Å, 1 In at 2.15 Å and 3 Ca (1 at 2.35, 1 at 2.64 and 1 at 2.79 Å)", "O2": "1 Sb at 1.99 Å, 1 In at 2.17 Å and 3 Ca (1 at 2.35, 1 at 2.60 and 1 at 2.84 Å)", "O3": "1 Sb at 1.99 Å, 1 In at 2.16 Å and 2 Ca at 2.32 and 2.40 Å"}, "shortest_distances_of_other_pairs_Å": {"Ca–In": 3.22, "Ca–Sb": 3.23, "Ca–Ca": 3.86, "In–Sb": 3.96}, "lowest_mixture_of_other_formulas": [{"formula": "Ca2Sb2O7", "space_group": "Imma", "share_of_atoms": 0.55, "formation_energy_eV_per_atom": -2.36, "structure_is_from": "the Materials Project"}, {"formula": "CaIn2O4", "space_group": "Pnma", "share_of_atoms": 0.35, "formation_energy_eV_per_atom": -2.264, "structure_is_by_analogy": true}, {"formula": "CaO", "space_group": "Fm-3m", "share_of_atoms": 0.1, "formation_energy_eV_per_atom": -3.219, "structure_is_from": "the Materials Project"}], "energy_above_that_mixture_meV_per_atom": -28}, "measured": ["Measured: band gap 4.5 eV (powder, diffuse reflectance)."], "notes_on_the_results": {"notes": ["Through its 8 O, Ca shares faces with 1 In and 1 Sb, edges with 4 Ca, 2 In and 2 Sb, and corners with 6 Ca, 1 In and 1 Sb. Through its 6 O, In shares faces with 2 Ca, edges with 4 Ca, and corners with 2 Ca and 6 Sb. Through its 6 O, Sb shares faces with 2 Ca, edges with 4 Ca, and corners with 2 Ca and 6 In.", "The formation energy is relative to fcc Ca, tetragonal In, rhombohedral Sb and O₂ molecules.", "Learned potentials relaxed some other structures of this formula and put them higher, and DFT didn't calculate them. The nearest is in space group Fm-3m, and is estimated to lie about 180 meV per atom higher.", "The relaxed crystal is itself among the listed phases, one from OQMD.", "No moments survive from a start with parallel spins.", "The band gap is indirect, from the zone-boundary point k = (0.5, 0.5, −0.5) to Γ. The least direct gap lies at Γ. Here k is in the reciprocal axes of the conventional cell."]}, "run_times": {"relaxation_and_ground_state": ["The learned potential PET-MAD, first guess at the structure, which DFT may not use (20 atoms): 16 s on 4 vCPUs (AMD EPYC).", "r²SCAN single point, 2 runs (20 atoms): 12 s (24 k-points) and 14 s (36 k-points, spin-polarised) on 4 vCPUs.", "r²SCAN single point (20 atoms, 150 k-points): 10 s on 16 vCPUs (AMD EPYC).", "r²SCAN relaxation (20 atoms, 36 k-points, 4 steps): 8 s on 16 vCPUs (AMD EPYC).", "r²SCAN single point with band energies (20 atoms, 36 k-points, bands at 92 k-points): 12 s on 16 vCPUs (AMD EPYC).", "r²SCAN single point with band energies (20 atoms, 36 k-points, bands at 10 k-points): 17 s on 4 vCPUs (Intel Xeon).", "r²SCAN+SOC single point with band energies (20 atoms, 24 k-points, bands at 14 k-points): 19 s on 16 vCPUs (AMD EPYC).", "Together these used 17 vCPU-minutes."]}}